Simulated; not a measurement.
{"formula": "La2O2S", "space_group": "P-3m1", "property": "infrared spectrum", "method": {"name": "r²SCAN, from the harmonic vibrations at Γ and the Born charges", "program": "dft", "known_error": "In our tests of r²SCAN on 200 measured infrared and Raman lines of 41 crystals, half of the frequencies were within 1.6% and nine in ten within 7%, soft ones worst, but no intensity was compared with a measurement."}, "notes": ["By symmetry, the optical modes are 2A1g + 2Eg, seen in Raman spectra alone; and 2A2u + 2Eu, seen in infrared spectra alone.", "The lines are at their harmonic, transverse frequencies. Stability away from Γ wasn't calculated. Intensities are areas, averaged over directions and for a mole of the formula as it's written. A relative one has the largest as 100, and is null where symmetry forbids the line. Brackets give the direction of the field that is absorbed. Only the main shares of the kinetic energy are given. A line with no motion named may still stretch bonds.", "The remaining notes are on the crystal's structure and ground state.", "The gap in r²SCAN is typically 20 to 30% too narrow, by our tests."], "values": {"infrared_active_lines": 4, "strongest_line_cm-1": 290, "its_intensity_km_per_mol": 1975, "total_intensity_km_per_mol": 4183, "highest_polar_longitudinal_frequency_cm-1": 521, "lines": [{"frequency_cm-1": 103, "symmetry": "Eg", "relative_intensity": null, "raman_active": true, "kinetic_energy": "La 99%"}, {"frequency_cm-1": 189, "symmetry": "Eu (⊥ c)", "relative_intensity": 39, "raman_active": false, "kinetic_energy": "S 87%"}, {"frequency_cm-1": 196, "symmetry": "A1g", "relative_intensity": null, "raman_active": true, "kinetic_energy": "La 96%"}, {"frequency_cm-1": 215, "symmetry": "A2u (∥ c)", "relative_intensity": 41, "raman_active": false, "kinetic_energy": "S 74%, La 16%"}, {"frequency_cm-1": 290, "symmetry": "Eu (⊥ c)", "relative_intensity": 100, "raman_active": false, "kinetic_energy": "O 90%", "motion": "stretches La–O"}, {"frequency_cm-1": 343, "symmetry": "Eg", "relative_intensity": null, "raman_active": true, "kinetic_energy": "O 99%", "motion": "stretches La–O"}, {"frequency_cm-1": 386, "symmetry": "A1g", "relative_intensity": null, "raman_active": true, "kinetic_energy": "O 96%", "motion": "stretches La–O"}, {"frequency_cm-1": 408, "symmetry": "A2u (∥ c)", "relative_intensity": 33, "raman_active": false, "kinetic_energy": "O 81%, S 16%", "motion": "stretches La–O"}]}, "structure": {"cell": {"a": 4.059, "c": 6.962}, "sites": [["La", "2d", "1/3", "2/3", 0.2807], ["O", "2d", "1/3", "2/3", 0.6277], ["S", "1a", 0, 0, 0]], "relaxed_in": "r²SCAN", "starting_structure": "a measured one from the Crystallography Open Database"}, "ground_state": {"method": "r²SCAN", "program": "dft", "energy_above_hull_meV_per_atom": 0, "magnetic_order": "none"}, "notes_on_the_results": {"notes": ["The Born charges, as means over directions and each element's atoms, are 4.05 for La, −2.85 for O and −2.39 for S."]}, "run_times": {"this_property": ["r²SCAN DFPT Γ-point phonons, permittivity and Born charges with their ground state (5 atoms, 144 k-points, 144-point k-mesh for the field's response in a reduced basis): 1.9 min on 4 vCPUs (AMD EPYC)."]}}